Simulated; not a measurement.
{"formula": "C26H26N2S4", "space_group": "P1", "property": "refractive index and optical absorption", "method": {"name": "r²SCAN+rVV10 by independent particles, moved to HSE06's gap, without excitons, local fields, phonons or spin–orbit coupling", "program": "dft", "known_error": "In our tests on three crystals of molecules or rare-gas atoms the refractive index was 6 to 9% too high, partly because their relaxed cells are denser than the measured ones."}, "notes": ["Local fields, which are strong in a molecule or a molecular ion, would lower the index most along its bonds, and can halve the birefringence.", "The onsets rest on HSE06's gap, which is too narrow in such crystals, and leave out excitons, which lower a real edge and so take back much of that error, or reverse it. In our two tests, that gap lay 0.3 and 0.4 eV above the measured edge of absorption.", "Coordinates of k are in the reciprocal axes of the conventional cell."], "caution": "The crystal's structure or ground state is in some doubt; see the notes after the results.", "structure": {"cell": {"a": 5.881, "b": 6.525, "c": 15.537, "alpha": 88.49, "beta": 82.75, "gamma": 77.51}, "sites": [["C", "1a", 0, 0, 0], ["C", "1a", 0.0045, 0.7056, 0.2767], ["C", "1a", 0.0383, 0.4547, 0.1305], ["C", "1a", 0.2032, 0.6773, 0.2152], ["C", "1a", 0.2166, 0.6458, 0.7403], ["C", "1a", 0.2168, 0.9613, 0.4585], ["C", "1a", 0.2202, 0.5522, 0.1428], ["C", "1a", 0.2649, 0.4424, 0.7191], ["C", "1a", 0.2906, 0.5985, 0.4197], ["C", "1a", 0.3782, 0.6898, 0.8005], ["C", "1a", 0.4088, 0.8358, 0.5044], ["C", "1a", 0.4512, 0.6332, 0.4824], ["C", "1a", 0.4621, 0.324, 0.7648], ["C", "1a", 0.5488, 0.2207, 0.9822], ["C", "1a", 0.5867, 0.078, 0.0496], ["C", "1a", 0.7027, 0.4443, 0.8631], ["C", "1a", 0.7268, 0.635, 0.9134], ["C", "1a", 0.7366, 0.2592, 0.9246], ["C", "1a", 0.7469, 0.6561, 0.5866], ["C", "1a", 0.8128, 0.9694, 0.0596], ["C", "1a", 0.8219, 0.6098, 0.2635], ["C", "1a", 0.8382, 0.4851, 0.1907], ["C", "1a", 0.9017, 0.0744, 0.3279], ["C", "1a", 0.9263, 0.6156, 0.6355], ["C", "1a", 0.9619, 0.1443, 0.933], ["C", "1a", 0.9818, 0.8461, 0.3546], ["H", "1a", 0.0505, 0.3559, 0.0744], ["H", "1a", 0.0516, 1.0014, 0.5031], ["H", "1a", 0.1089, 0.1744, 0.8884], ["H", "1a", 0.1764, 0.913, 0.0067], ["H", "1a", 0.1468, 0.5292, 0.4524], ["H", "1a", 0.2554, 0.1083, 0.4312], ["H", "1a", 0.2893, 0.7919, 0.8548], ["H", "1a", 0.3451, 0.7528, 0.2253], ["H", "1a", 0.3763, 0.5301, 0.0958], ["H", "1a", 0.3773, 0.4951, 0.3653], ["H", "1a", 0.3739, 0.3088, 0.9743], ["H", "1a", 0.4302, 0.1771, 0.7949], ["H", "1a", 0.4393, 0.0534, 0.0953], ["H", "1a", 0.512, 0.7659, 0.7646], ["H", "1a", 0.5883, 0.669, 0.9682], ["H", "1a", 0.6261, 0.2826, 0.7196], ["H", "1a", 0.7212, 0.7752, 0.8732], ["H", "1a", 0.6661, 0.6347, 0.3108], ["H", "1a", 0.6963, 0.4091, 0.1814], ["H", "1a", 0.7402, 0.0926, 0.298], ["H", "1a", 0.8457, 0.4145, 0.8088], ["H", "1a", 0.8947, 0.6005, 0.9395], ["H", "1a", 0.8429, 0.8597, 0.1125], ["H", "1a", 0.8458, 0.8054, 0.4038], ["H", "1a", 0.8678, 0.1814, 0.3832], ["H", "1a", 1.0346, 0.1206, 0.2803], ["N", "1a", 0.2063, 0.8144, 0.3892], ["N", "1a", 0.4749, 0.4772, 0.8311], ["S", "1a", 0.1048, 0.3623, 0.6446], ["S", "1a", 0.5751, 0.9123, 0.5772], ["S", "1a", 0.6718, 0.4593, 0.5271], ["S", "1a", 0.9964, 0.8161, 0.6945]], "relaxed_in": "r²SCAN+rVV10", "starting_structure": "a measured one from the Crystallography Open Database"}, "values": {"refractive_index_at_long_wavelengths": 1.84, "electronic_permittivity": 3.4, "refractive_index_at_589_nm": 1.96, "refractive_index_at_589_nm_by_polarisation": {"at 27° from c": 1.8, "at 16° from b": 1.95, "at 18° from a": 2.12}, "birefringence_at_long_wavelengths": 0.195, "birefringence_at_589_nm": 0.313, "abbe_number": null, "onset_of_direct_absorption_at_1_per_μm_eV": 2.14, "onset_above_band_gap_eV": 0.02, "onset_of_direct_absorption_at_10_per_μm_eV": 3.33, "direct_absorption_at_589_nm_per_μm": 0, "efficiency_of_an_ideal_solar_cell_0.5_μm_thick_by_direct_absorption_percent": 12.4}, "ground_state": {"method": "r²SCAN+rVV10", "program": "dft", "energy_above_hull_meV_per_atom": 204, "magnetic_order": "none"}, "notes_on_the_results": {"notes": ["Every transition is moved up by 0.80 eV, which makes the least direct gap 2.12 eV, as in HSE06. That is also its band gap.", "The transition across r²SCAN+rVV10's least direct gap, at the zone-boundary point k = (0, 0, 0.5), is weak: its Kane energy 2|p|²/m is 0.15 eV, as a mean over polarisations. No transition at that point up to 3.0 eV higher has a mean Kane energy of 1 eV.", "Some polarisation reaches 1 per μm at 2.12 eV, and at 3.66 eV all of them do, a spread of 1.55 eV. The first polarisation lies at 13° from a and the last at 43° from c, 51° apart. In between, the strongest absorption falls back to 1.1 per μm, at 2.52 eV.", "Up to 9 eV, the mean ε₂, smoothed by 0.1 eV, has peaks of 1.2 at 3.7 eV, 5.6 at 6.0 eV and 1.9 at 7.0 eV.", "The mean index rises by 0.0454 from 656 to 486 nm, for an Abbe number of 21.2, which doesn't count, since the crystal absorbs at or near those wavelengths.", "Sunlight (AM1.5G) offers 12.1 mA/cm² above the band gap of 2.12 eV, of which a film 500 nm thick on a mirror, with no reflection at its front, absorbs 7.4. With only the radiative loss of a perfect absorber with that gap, a film's efficiency would be 12.4%.", "The remaining notes are on the crystal's structure and ground state.", "In our tests on crystals of molecules, so narrow a gap in r²SCAN+rVV10 was typically 25 to 40% narrower than HSE06's, which may itself be too narrow."]}, "run_times": {"this_property": ["HSE06 single point with band energies (58 atoms, 24 k-points, bands at 3 k-points): 63 s on 32 vCPUs (Intel Xeon).", "r²SCAN+rVV10 single point with independent-particle optics (58 atoms, 36 k-points, 222 bands, k·p interpolation between the k-points): 38 s on 16 vCPUs (AMD EPYC).", "r²SCAN+rVV10 single point with independent-particle optics (58 atoms, 36 k-points, 1 k-point for the optics, 70 empty bands): 41 s on 16 vCPUs (AMD EPYC).", "Together these used 55 vCPU-minutes."]}}